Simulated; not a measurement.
{"formula": "MnGeO", "space_group": "P1", "property": "altermagnetism and spin splitting", "method": {"name": "r²SCAN", "program": "dft", "known_error": "Its classing of a given order agreed with a second analysis for all 137 antiferromagnets in our tests, so it is as sure as the calculated order and structure."}, "notes": ["The remaining notes are on the crystal's structure and ground state.", "Without a U, r²SCAN can turn an insulating oxide or halide with moments into a metal.", "r²SCAN can give a metal moments that are too large, or that the real one lacks, and can choose the wrong order.", "r²SCAN's large moments on Mn made several metals' volumes over 5% too large in our tests."], "caution": "The crystal's structure or ground state is in some doubt; see the notes after the results.", "structure": {"cell": {"a": 2.909, "b": 5.339, "c": 6.377, "alpha": 111.16, "beta": 91.13, "gamma": 104.53}, "sites": [["Mn", "1a", 0, 0, 0], ["Mn", "1a", 0.2824, 0.5795, 0.2205], ["Ge", "1a", 0.2257, 0.4785, 0.6322], ["Ge", "1a", 0.9628, 0.9368, 0.5538], ["O", "1a", 0.3478, 0.6971, 0.9466], ["O", "1a", 0.6434, 0.2934, 0.1195]], "relaxed_in": "r²SCAN", "starting_structure": "a calculated one from the Alexandria database"}, "values": {"is_altermagnet": false, "largest_spin_moment_within_a_sphere_μB": 3.75}, "ground_state": {"method": "r²SCAN", "program": "dft", "energy_above_hull_meV_per_atom": 285, "magnetic_order": "antiferromagnetic"}, "notes_on_the_results": {"notes": ["In the calculated order, spins are opposed in all of the Mn1–Mn2 pairs at 2.79 Å and in all of the Mn1–Mn1 pairs at 2.91 Å. An element's sites are numbered as they come in the structure. The real crystal's pattern can be another.", "It isn't an altermagnet, since a translation takes one spin's atoms to the other's, which makes the two spins' bands the same at every k-point. None of the orders that were searched is one.", "The remaining notes are on the crystal's structure and ground state.", "The crystal's relaxation began in space group Cm with 6 atoms in the primitive cell, and didn't keep that symmetry."]}}